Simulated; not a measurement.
{"formula": "(H3O)2SiF6·2H2O", "space_group": "P2_1/c", "property": "spin–orbit splittings at the band edges", "method": {"name": "r²SCAN with spin–orbit coupling", "program": "dft", "known_error": "In our tests on 11 semiconductors with no atom heavier than tellurium, r²SCAN's split-off energies were typically 5% under the measured ones (in Carrier and Wei, arXiv:cond-mat/0403409), while its gaps are usually too narrow, and its spin splittings have had only one test against measurement (Sakano et al., arXiv:1205.3005)."}, "notes": ["The bands, and so the gap, were made self-consistent with spin–orbit coupling, with no atom moved.", "The crystal has an inversion, which with time reversal keeps every level twofold, so no band's spins are split.", "Coordinates of k are in the reciprocal axes of the conventional cell.", "The remaining notes are on the crystal's structure and ground state.", "In a crystal of molecules, the gap in r²SCAN+rVV10 was typically 35 to 45% narrower than by G₀W₀ in our tests."], "values": {"r²SCAN_gap_without_the_coupling_eV": 7.44, "r²SCAN_gap_with_the_coupling_eV": 7.44, "valence_top_at": "zone-boundary point k = (0.5, 0, 0)", "conduction_bottom_at": "Γ", "valence_spin_splitting_meV": 0, "valence_spin_splitting_coefficient_α_eV_Å": 0, "conduction_spin_splitting_meV": 0, "conduction_spin_splitting_coefficient_α_eV_Å": 0}, "structure": {"cell": {"a": 5.916, "b": 9.765, "c": 6.307, "beta": 105.56}, "sites": [["H", "4e", 0.1715, 0.1142, 0.6519], ["H", "4e", 0.2147, 0.1234, 0.4131], ["H", "4e", 0.2587, 0.7344, 0.7595], ["H", "4e", 0.4054, 0.6367, 0.3581], ["H", "4e", 0.4269, 0.1929, 0.6352], ["Si", "2a", 0, 0, 0], ["O", "4e", 0.2939, 0.1117, 0.5717], ["O", "4e", 0.4078, 0.7193, 0.2713], ["F", "4e", 0.0388, 0.6031, 0.7262], ["F", "4e", 0.057, 0.1396, 0.1662], ["F", "4e", 0.2855, 0.5134, 0.5146]], "relaxed_in": "r²SCAN+rVV10", "starting_structure": "a calculated one from the Materials Project"}, "ground_state": {"method": "r²SCAN+rVV10", "program": "dft", "energy_above_hull_meV_per_atom": 0, "magnetic_order": "none"}, "notes_on_the_results": {"notes": ["Without the coupling, neither edge is a threefold level that lies clear of the other bands, so no split-off energy is given."]}, "run_times": {"this_property": ["r²SCAN single point, 2 runs (42 atoms): 6 s (36 k-points) and 9 s (120 k-points) on 16 vCPUs (AMD EPYC).", "r²SCAN single point with band energies, 2 runs (42 atoms, 36 k-points): 7 s (bands at 21 k-points) and 17 s (bands at 87 k-points) on 16 vCPUs (AMD EPYC).", "r²SCAN+SOC single point with band energies (42 atoms, 36 k-points, with a search for the band edges over many further k-points): 16 s on 16 vCPUs (AMD EPYC).", "Together these used 15 vCPU-minutes."]}}